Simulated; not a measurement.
{"material": "amorphous SiO₂/largely crystalline HfO₂ with an oxide layer of 75% Yb and 25% Sr", "family": "dipole layers between amorphous silica and largely crystalline hafnia", "design": {"dopant": "Yb", "codopant": "Sr", "share": 25}, "added_cations_1e14_per_cm2": {"Sr": 1.81, "Yb": 5.44}, "method": "Learned potentials made this structure. NEP89 quenched the two films, and PET-MAD relaxed them, and then, with every mass set to 25 u, melted the middle of the stack at 5000 K, held it at 3200 K for 4.5 ps, cooled it to 1400 K in 9 ps and then to 100 K, and relaxed it. r²SCAN in VASP at 420 eV (PAW, Γ point, dipole correction) then relaxed it for up to 12 steps, towards 0.12 eV/Å. Atoms tagged 0 stayed where the potentials put them, and those tagged 2 moved as one body. A threshold shift is the vacuum step of a blank, which is the same stack with a layer of HfO₂, less this stack's. The learned potential is poor for open 4f shells, so it melted Lu in place of Yb, and only the DFT relaxation tells the two apart. There Yb is trivalent, with its 4f electrons held in the core, so their levels are left out of the gap. Our DFT code has no PAW file of Eu, Gd or Yb with 4f in the core, so VASP calculated these cells. The undoped ones are our DFT code's.", "check_against_measurements": "This method missed its check: for six elements, differences between mean shifts were 0.32 V off, where 0.25 was allowed and predicting no change gives 0.44. That supports a large change's direction, and not its size. The other quantities are unchecked. Measured with Sr alone, in other stacks: the most negative of five caps of unknown dose (Kirsch et al., Applied Physics Letters, 2008), whose shifts were 0.25 to 0.6 V in size (Sivasubramani et al., VLSI Symposium 2007). No measured shift was compared for Yb.", "limits": "There is no silicon channel, gate metal or fixed charge, and the layer was put at the interface by hand. The potentials have no explicit long-range electrostatics. PET-MAD's energies favour large dipoles more than r²SCAN's do, so it probably exaggerates differences between layers. The slab's free faces can set its gap. The melt's height is fixed by an assumed volume for each oxide, which the added thickness mostly repeats.", "note": "This is one small glass. Its step scatters from glass to glass by 0.6 to 1.2 V, depending on the layer, so only the mean of many is a prediction. A state's shares are of its weight inside VASP's PAW spheres, and another division would give other shares.", "zero_of_the_shifts": "The blank only adds HfO₂ to HfO₂, which should shift nothing, yet its vacuum step lies 0.26 ± 0.05 V from that of the stack with no layer, for an unknown cause. So the zero of these shifts is unsure by about that much, and those from the blank were mostly more negative than the measured ones.", "threshold_shift_of_all_cells_V": {"mean": -0.468, "standard_error": 0.078, "cells": 127, "mean_from_the_stack_with_no_layer": -0.205}, "r2SCAN": {"vacuum_step_hafnia_less_silica_eV": -2.579, "slab_gap_eV": 3.096, "highest_filled_state_shares": {"O": 0.98, "Si": 0.01, "Hf": 0.0, "Yb": 0.0, "Sr": 0.01}, "lowest_empty_state_shares": {"O": 0.14, "Si": 0.0, "Hf": 0.86, "Yb": 0.0, "Sr": 0.0}, "threshold_shift_V": 0.576, "largest_force_left_eV_per_angstrom": 0.265, "dopants": {"Sr": {"effective_coordination_number": 5.32, "oxygen_bond_angstrom": 2.508, "share_of_its_oxygens_on_Si": 0.55, "share_of_its_oxygens_on_Hf": 0.55}, "Yb": {"effective_coordination_number": 5.21, "oxygen_bond_angstrom": 2.207, "share_of_its_oxygens_on_Si": 0.88, "share_of_its_oxygens_on_Hf": 0.25}}, "Si_O_Si_bridges": 36, "oxygens_on_one_Si": 24, "O_O_bonds": 0}, "structure_from_the_learned_potentials": {"cell_angstrom": [10.5, 10.5, 30.0], "elements": "O O Si O Si Si Si O O O O Si O O O O O O O Si O Si O Si O Si Si O O Si O Si O O O O O Si O O Si O Si Si O O Si O O O O Si Si O O O Si O Si O O O O O O O O Si O Si Si O Hf O O Hf O Hf O O Hf O Hf O O O O O Hf Hf O O Hf O O O O Hf O O Hf O O O O O O O Hf Hf O O O O Hf O Hf O Hf Hf O O Hf Hf Hf O O Hf O O Hf O Hf O O O O Hf O Hf O O O O O O O Yb O Yb O O Yb Yb Yb O Yb O O O Sr Sr O", "tags": "0111000110110110100101010110110110111100010001011111101100011000100111012211111112222121122112112121121111221221212222211222112122222111221121211111111111111111111", "positions_angstrom": [[1.367, 3.552, 9.284], [2.002, 5.066, 11.267], [7.067, 4.596, 9.715], [5.438, 2.721, 13.829], [2.68, 0.043, 7.489], [1.785, 3.06, 7.787], [7.221, 2.867, 6.172], [6.111, 6.483, 13.308], [0.805, 10.281, 11.965], [1.906, 1.447, 7.721], [6.742, 7.841, 11.069], [6.001, 6.528, 11.7], [5.672, 4.278, 8.876], [1.398, 7.872, 16.132], [4.839, 8.921, 13.342], [3.459, 10.0, 8.835], [4.008, 3.575, 11.991], [0.466, 3.497, 6.862], [2.461, 7.602, 8.814], [0.394, 1.319, 12.156], [6.526, 1.433, 5.771], [4.779, 9.829, 12.047], [8.234, 2.994, 7.525], [7.412, 9.314, 10.805], [9.153, 5.465, 6.795], [4.729, 10.316, 16.086], [8.766, 10.458, 15.506], [6.089, 9.77, 7.005], [6.42, 10.286, 11.71], [1.716, 4.347, 15.898], [8.081, 5.749, 9.113], [0.051, 9.054, 11.149], [10.069, 4.138, 11.241], [5.876, 3.805, 6.385], [1.008, 2.868, 16.182], [8.929, 9.355, 11.258], [6.755, 5.214, 11.166], [1.108, 3.786, 10.841], [10.291, 7.312, 8.108], [7.688, 7.738, 7.583], [4.943, 3.433, 7.696], [7.935, 9.735, 14.304], [8.811, 6.591, 7.916], [9.366, 3.856, 6.642], [3.839, 0.305, 6.341], [4.01, 8.911, 10.932], [5.399, 0.698, 6.738], [3.18, 10.223, 15.608], [9.506, 1.581, 11.31], [8.246, 3.107, 12.945], [0.424, 7.678, 11.784], [3.486, 5.126, 11.9], [8.835, 3.067, 11.429], [5.242, 8.067, 8.795], [7.804, 3.224, 10.192], [4.244, 0.859, 12.219], [3.756, 8.474, 9.366], [8.5, 3.417, 5.253], [6.584, 8.789, 8.173], [1.486, 2.374, 11.551], [3.42, 5.696, 13.401], [1.533, 9.385, 7.192], [3.312, 3.668, 7.486], [7.314, 9.8, 9.222], [2.873, 2.122, 14.088], [0.505, 9.265, 9.585], [5.182, 1.82, 7.928], [7.655, 5.983, 16.249], [8.365, 9.973, 17.075], [4.037, 2.266, 13.035], [1.046, 8.33, 8.371], [8.388, 7.297, 15.613], [8.405, 9.614, 23.213], [4.907, 0.55, 24.74], [3.21, 9.636, 19.234], [2.749, 8.783, 17.133], [10.094, 6.674, 18.878], [5.112, 0.11, 19.375], [8.251, 6.692, 20.678], [4.955, 9.381, 21.117], [10.336, 2.865, 20.618], [10.152, 5.482, 22.931], [1.401, 4.363, 23.217], [3.155, 0.226, 22.928], [3.153, 5.473, 22.922], [8.341, 4.589, 15.916], [10.155, 0.231, 22.92], [6.751, 4.178, 19.061], [1.162, 0.094, 19.402], [6.655, 6.949, 24.313], [1.403, 0.548, 24.741], [4.824, 8.663, 16.472], [3.183, 7.983, 20.504], [1.4, 2.99, 24.691], [4.821, 0.598, 17.505], [10.294, 9.934, 15.485], [4.9, 2.992, 24.695], [8.492, 5.25, 19.261], [3.153, 2.948, 22.735], [7.602, 6.344, 17.86], [6.475, 2.974, 20.565], [8.402, 5.802, 24.747], [0.834, 4.798, 14.583], [4.928, 6.933, 20.27], [1.29, 9.363, 21.032], [1.367, 4.191, 21.104], [10.154, 8.205, 22.734], [6.654, 8.203, 22.73], [6.58, 7.938, 20.691], [10.155, 6.952, 24.319], [4.904, 5.8, 24.736], [2.787, 7.182, 18.558], [10.155, 2.955, 22.733], [10.118, 9.157, 18.983], [3.155, 6.947, 24.31], [3.154, 8.199, 22.726], [10.156, 1.698, 24.315], [6.656, 0.23, 22.923], [6.655, 1.696, 24.318], [3.187, 3.202, 20.61], [10.193, 4.111, 19.094], [8.405, 0.548, 24.741], [1.404, 9.613, 23.212], [3.154, 1.696, 24.319], [10.144, 7.87, 20.594], [4.928, 4.171, 21.157], [8.404, 8.244, 24.686], [1.388, 5.52, 19.008], [4.903, 8.241, 24.684], [8.406, 2.99, 24.688], [4.904, 4.359, 23.216], [6.655, 5.478, 22.925], [8.404, 4.365, 23.218], [1.699, 1.804, 20.271], [4.636, 1.814, 20.278], [6.598, 9.149, 19.085], [1.406, 8.242, 24.685], [4.906, 9.613, 23.212], [8.433, 9.309, 20.994], [8.337, 10.307, 19.09], [1.406, 5.801, 24.742], [6.993, 1.198, 19.662], [6.649, 2.951, 22.738], [9.819, 1.163, 19.623], [0.154, 1.657, 13.706], [4.469, 6.19, 11.127], [8.431, 3.797, 21.019], [1.497, 1.024, 15.307], [1.197, 5.323, 17.101], [9.648, 3.391, 14.742], [6.056, 6.028, 15.857], [5.821, 0.233, 15.059], [7.048, 1.272, 13.652], [4.95, 4.786, 14.5], [6.328, 8.246, 14.664], [8.467, 1.544, 15.316], [9.938, 8.184, 16.866], [3.045, 4.344, 19.039], [1.505, 10.385, 17.502], [1.447, 6.858, 20.714], [4.859, 5.643, 18.038], [1.403, 6.991, 13.717], [3.355, 4.515, 15.904]]}, "structure_after_r2SCAN": {"cell_angstrom": [10.5, 10.5, 30.0], "elements": "O O Si O Si Si Si O O O O Si O O O O O O O Si O Si O Si O Si Si O O Si O Si O O O O O Si O O Si O Si Si O O Si O O O O Si Si O O O Si O Si O O O O O O O O Si O Si Si O Hf O O Hf O Hf O O Hf O Hf O O O O O Hf Hf O O Hf O O O O Hf O O Hf O O O O O O O Hf Hf O O O O Hf O Hf O Hf Hf O O Hf Hf Hf O O Hf O O Hf O Hf O O O O Hf O Hf O O O O O O O Yb O Yb O O Yb Yb Yb O Yb O O O Sr Sr O", "tags": "0111000110110110100101010110110110111100010001011111101100011000100111012211111112222121122112112121121111221221212222211222112122222111221121211111111111111111111", "positions_angstrom": [[1.367, 3.552, 9.284], [1.93, 5.06, 11.298], [7.051, 4.614, 9.718], [5.356, 2.804, 13.722], [2.68, 0.043, 7.489], [1.785, 3.06, 7.787], [7.221, 2.867, 6.172], [6.05, 6.473, 13.337], [0.755, 10.272, 11.992], [1.906, 1.447, 7.721], [6.704, 7.845, 11.097], [5.967, 6.526, 11.719], [5.672, 4.278, 8.876], [1.483, 7.724, 15.993], [4.875, 8.99, 13.403], [3.459, 10.0, 8.835], [3.922, 3.488, 11.769], [0.466, 3.497, 6.862], [2.461, 7.602, 8.814], [0.303, 1.307, 12.124], [6.526, 1.433, 5.771], [4.802, 9.818, 12.049], [8.234, 2.994, 7.525], [7.408, 9.302, 10.803], [9.153, 5.465, 6.795], [4.676, 10.38, 16.254], [8.665, 10.503, 15.62], [6.089, 9.77, 7.005], [6.441, 10.276, 11.73], [1.689, 4.223, 15.947], [8.081, 5.749, 9.113], [0.04, 9.038, 11.142], [10.011, 4.103, 11.251], [5.876, 3.805, 6.385], [1.029, 2.716, 16.189], [8.921, 9.325, 11.259], [6.743, 5.234, 11.175], [1.052, 3.771, 10.828], [10.291, 7.312, 8.108], [7.688, 7.738, 7.583], [4.943, 3.433, 7.696], [7.74, 9.747, 14.512], [8.811, 6.591, 7.916], [9.366, 3.856, 6.642], [3.839, 0.305, 6.341], [4.025, 8.9, 10.944], [5.399, 0.698, 6.738], [3.055, 10.372, 16.075], [9.411, 1.551, 11.291], [8.177, 3.085, 12.966], [0.392, 7.652, 11.764], [3.461, 5.058, 11.844], [8.761, 3.046, 11.442], [5.242, 8.067, 8.795], [7.748, 3.226, 10.202], [4.286, 0.854, 12.172], [3.756, 8.474, 9.366], [8.5, 3.417, 5.253], [6.584, 8.789, 8.173], [1.406, 2.337, 11.507], [3.406, 5.531, 13.387], [1.533, 9.385, 7.192], [3.312, 3.668, 7.486], [7.314, 9.8, 9.222], [2.821, 2.069, 13.949], [0.505, 9.265, 9.585], [5.182, 1.82, 7.928], [7.586, 5.978, 16.451], [8.411, 10.053, 17.225], [3.996, 2.277, 12.91], [1.046, 8.33, 8.371], [8.313, 7.35, 15.956], [8.307, 9.262, 23.32], [4.809, 0.197, 24.847], [3.162, 9.42, 19.331], [2.761, 8.523, 17.162], [9.98, 6.293, 19.086], [5.053, -0.161, 19.555], [8.131, 6.36, 20.814], [4.865, 9.047, 21.242], [10.26, 2.558, 20.711], [10.054, 5.13, 23.038], [1.302, 4.011, 23.324], [3.057, -0.126, 23.035], [3.055, 5.121, 23.029], [8.292, 4.616, 15.991], [10.057, -0.121, 23.027], [6.68, 3.803, 19.171], [1.046, -0.262, 19.564], [6.556, 6.597, 24.42], [1.304, 0.196, 24.848], [4.78, 8.682, 16.418], [3.109, 7.707, 20.561], [1.302, 2.638, 24.798], [4.98, 0.477, 17.741], [10.212, 10.012, 15.467], [4.801, 2.639, 24.802], [8.396, 4.924, 19.383], [3.054, 2.595, 22.842], [7.396, 6.052, 18.092], [6.376, 2.666, 20.703], [8.304, 5.45, 24.854], [0.776, 4.689, 14.662], [4.83, 6.646, 20.362], [1.205, 9.068, 21.156], [1.272, 3.858, 21.243], [10.055, 7.852, 22.841], [6.555, 7.851, 22.837], [6.5, 7.625, 20.788], [10.056, 6.6, 24.426], [4.806, 5.448, 24.843], [2.723, 6.968, 18.612], [10.057, 2.603, 22.84], [9.917, 8.807, 19.16], [3.057, 6.594, 24.416], [3.056, 7.847, 22.833], [10.057, 1.346, 24.422], [6.557, -0.122, 23.03], [6.557, 1.344, 24.425], [3.083, 2.9, 20.716], [10.115, 3.776, 19.189], [8.307, 0.196, 24.848], [1.306, 9.261, 23.319], [3.056, 1.344, 24.426], [10.003, 7.515, 20.718], [4.821, 3.865, 21.283], [8.305, 7.891, 24.793], [1.287, 5.246, 19.098], [4.805, 7.889, 24.791], [8.308, 2.638, 24.795], [4.805, 4.006, 23.323], [6.557, 5.126, 23.032], [8.306, 4.013, 23.325], [1.622, 1.514, 20.274], [4.547, 1.541, 20.415], [6.53, 8.864, 19.204], [1.308, 7.89, 24.792], [4.807, 9.26, 23.319], [8.309, 8.97, 21.162], [8.237, 10.031, 19.252], [1.308, 5.449, 24.849], [6.929, 0.865, 19.965], [6.551, 2.599, 22.844], [9.746, 0.807, 19.858], [0.054, 1.701, 13.664], [4.436, 6.178, 11.141], [8.356, 3.504, 21.14], [1.475, 1.001, 15.132], [1.17, 5.14, 17.199], [9.527, 3.371, 14.76], [6.001, 6.049, 15.953], [5.585, 0.518, 15.158], [6.9, 1.249, 13.701], [4.948, 4.775, 14.551], [6.262, 8.158, 14.762], [8.365, 1.573, 15.36], [10.106, 8.34, 16.856], [2.934, 4.066, 19.172], [1.193, 9.679, 17.705], [1.39, 6.593, 20.774], [4.807, 5.265, 18.153], [1.336, 6.792, 13.639], [3.329, 4.421, 15.94]]}, "run_times": ["melt and quench of 2 cells with the learned potential PET-MAD, 64 runs (163 atoms): 2,283 to 5,986 s each on 4 vCPUs (AMD EPYC, Intel Xeon).", "r²SCAN relaxation in VASP, 127 runs (163 atoms): 1,312 to 5,011 s each on 16 vCPUs (AMD EPYC, Intel Xeon).", "HSE06 single point in VASP, 4 runs (163 atoms): 970 to 1,998 s each on 16 vCPUs (AMD EPYC)."]}